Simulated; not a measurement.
{"formula": "GdV(PO4)2", "space_group": "C2", "property": "phonon spectrum", "method": {"name": "harmonic phonons by finite displacements in r²SCAN+U", "program": "The DFT code for the forces and phonopy 4.13 for the dynamical matrices, with our own scripts for the force constants, their interpolation and the sums", "known_error": "In our tests of r²SCAN on magnetic insulators, mostly with a U, the highest optical frequency at Γ, without any longitudinal shift, was typically 1% from the measured one and at worst 35% (17 crystals), and the entropy, which lacks the spins' part, up to 22% too low (4). Those tests had phonopy's usual interpolation, and not this one, which hasn't been tested against measurement. It's least sure for the softest sound waves, which it can make too stiff or too soft, and so for the displacements, above all in layers, chains or molecules."}, "notes": ["The force constants are from frozen waves at 8 distinct wavevectors, on a superlattice that is at least 9 Å across. One further wave was calculated apart, and the interpolation doesn't use it.", "Its magnetic state has less symmetry than its space group, as has any distortion that comes with it, which can split modes, and where it makes two kinds of one named point, the softer is listed.", "The LO–TO splitting is from Born charges and ε∞ found by perturbation theory with PBEsol+U, on the crystal as relaxed in PBEsol+U, with a U of 2.4 eV on V, so the longitudinal modes and the highest frequency are less sure than the rest.", "The optical frequencies at Γ are without the shift of the longitudinal modes.", "On a superlattice under 10 Å across the displacements may be off by 5% or more, since it has few of the long waves on which they rest.", "The sums over the modes are given whether or not the crystal survives to each temperature, and leave out anharmonicity, thermal expansion and the spins' part.", "An instability between the calculated wavevectors could be missed, as could a weak one to a uniform strain.", "The Debye temperature is that of a Debye spectrum with the same mean frequency, and can lie far from the usual one, which rests on the sound waves.", "Wavevectors q are in the reciprocal axes of the conventional cell.", "The remaining notes are on the crystal's structure and ground state.", "In our tests on oxides, the gap in r²SCAN with a U missed measured ones by 0.5 eV on average, and was about as often too wide as too narrow.", "r²SCAN+U can choose the wrong magnetic order, or give one to a crystal that really has none."], "caution": "The crystal's structure or ground state is in some doubt; see the notes after the results.", "values": {"has_imaginary_modes": false, "highest_frequency_cm-1": 1184, "optical_frequencies_at_gamma_cm-1": [102, 113, 152, 173, 180, 193, 220, 232, 234, 249, 287, 305, 315, 376, 418, 442, 450, 467, 484, 533, 541, 563, 566, 647, 673, 935, 961, 964, 975, 1006, 1019, 1068, 1153], "highest_longitudinal_frequency_at_gamma_cm-1": 1180, "frequencies_at_zone_boundary_cm-1": {"q = (1, 0, 1/2)": [59, 100, 115, 127, 152, 158, 180, 199, 212, 230, 235, 249, 254, 273, 300, 306, 339, 351, 421, 426, 497, 501, 544, 554, 568, 569, 651, 697, 932, 973, 977, 980, 1022, 1056, 1081, 1161], "q = (1, 0, 0)": [60, 78, 116, 132, 152, 159, 183, 189, 212, 235, 241, 244, 257, 272, 301, 308, 339, 348, 425, 445, 471, 504, 540, 551, 559, 580, 673, 683, 938, 970, 975, 979, 1028, 1042, 1083, 1173], "q = (0, 0, 1/2)": [67, 70, 85, 113, 119, 138, 145, 162, 197, 200, 238, 245, 275, 277, 315, 321, 376, 419, 445, 469, 473, 504, 536, 540, 564, 566, 670, 682, 935, 959, 966, 977, 1015, 1020, 1152, 1154], "q = (1/2, 1/2, 0)": [72, 82, 104, 131, 151, 170, 177, 204, 225, 239, 245, 252, 273, 280, 301, 302, 334, 378, 438, 447, 483, 515, 528, 551, 569, 582, 635, 683, 944, 959, 985, 1003, 1012, 1069, 1087, 1165], "q = (1/2, 1/2, 1/2)": [78, 102, 113, 122, 150, 170, 189, 195, 220, 230, 250, 253, 270, 281, 293, 305, 324, 385, 434, 448, 496, 504, 531, 548, 563, 581, 652, 676, 944, 959, 984, 1012, 1023, 1046, 1085, 1163]}, "dispersion_cm-1": {"(ζ, 0, 0)": {"ζ = 0": [0, 0, 0, 113, 119, 152, 175, 180, 199, 220, 234, 239, 251, 300, 305, 336, 376, 418, 442, 467, 473, 494, 541, 548, 563, 581, 649, 673, 947, 961, 969, 975, 1019, 1029, 1153, 1160], "ζ = 1/2*": [50, 65, 91, 126, 144, 154, 167, 181, 202, 229, 231, 249, 257, 294, 306, 309, 356, 380, 440, 446, 483, 501, 543, 552, 556, 583, 645, 691, 944, 966, 971, 982, 1020, 1037, 1109, 1174], "ζ = 1": [60, 78, 116, 132, 152, 159, 183, 189, 212, 235, 241, 244, 257, 272, 301, 308, 339, 348, 425, 445, 471, 504, 540, 551, 559, 580, 673, 683, 938, 970, 975, 979, 1028, 1042, 1083, 1173]}, "(0, ζ, 0)": {"ζ = 0": [0, 0, 0, 102, 136, 160, 173, 180, 193, 220, 232, 234, 249, 287, 315, 361, 391, 418, 443, 450, 467, 484, 533, 543, 566, 575, 647, 674, 935, 964, 969, 1006, 1013, 1068, 1111, 1154], "ζ = 1/2*": [71, 95, 104, 138, 160, 169, 191, 200, 223, 227, 239, 251, 274, 284, 298, 311, 337, 377, 425, 453, 478, 514, 528, 548, 566, 588, 656, 662, 949, 954, 984, 1007, 1015, 1081, 1086, 1149], "ζ = 1": [60, 78, 116, 132, 152, 159, 183, 189, 212, 235, 241, 244, 257, 272, 301, 308, 339, 348, 425, 445, 471, 504, 540, 551, 559, 580, 673, 683, 938, 970, 975, 979, 1028, 1042, 1083, 1173]}, "(0, 0, ζ)": {"ζ = 0": [0, 0, 0, 102, 113, 152, 180, 182, 208, 220, 232, 234, 258, 293, 305, 320, 376, 422, 442, 467, 476, 501, 536, 541, 563, 566, 673, 676, 936, 961, 965, 975, 1016, 1019, 1144, 1153], "ζ = 1/4*": [42, 45, 71, 97, 111, 147, 168, 178, 199, 206, 231, 248, 265, 287, 309, 320, 376, 420, 443, 468, 475, 503, 536, 540, 564, 566, 671, 680, 935, 959, 966, 976, 1016, 1020, 1148, 1154], "ζ = 1/2": [67, 70, 85, 113, 119, 138, 145, 162, 197, 200, 238, 245, 275, 277, 315, 321, 376, 419, 445, 469, 473, 504, 536, 540, 564, 566, 670, 682, 935, 959, 966, 977, 1015, 1020, 1152, 1154]}}, "density_of_states": {"bin_width_cm-1": 100, "percent_of_modes": [6, 15, 18, 9, 10, 13, 6, 0, 0, 10, 9, 4]}, "mean_frequency_cm-1": 486, "mean_frequency_by_element_cm-1": {"Gd": 118, "V": 300, "P": 643, "O": 516}, "debye_temperature_of_the_mean_frequency_K": 933, "widest_gap_cm-1": 234, "branch_groups": [{"branches": 22, "range_cm-1": [0, 519], "kinetic_energy_percent": {"O": 64, "Gd": 14, "V": 13}}, {"branches": 4, "range_cm-1": [527, 591], "kinetic_energy_percent": {"O": 72, "P": 25}}, {"branches": 2, "range_cm-1": [635, 698], "kinetic_energy_percent": {"O": 74, "P": 20}}, {"branches": 8, "range_cm-1": [932, 1184], "kinetic_energy_percent": {"O": 69, "P": 31}}], "zero_point_energy_meV_per_atom": 90.4, "vibrational_free_energy_meV_per_atom": {"50 K": 90, "100 K": 89, "200 K": 82, "298 K": 68, "600 K": -5, "1000 K": -154}, "vibrational_entropy_J_per_K_mol_atoms": {"50 K": 1.0, "100 K": 3.9, "200 K": 10.5, "298 K": 16.2, "600 K": 29.6, "1000 K": 41.2}, "isochoric_heat_capacity_J_per_K_mol_atoms": {"50 K": 2.3, "100 K": 6.5, "200 K": 12.6, "298 K": 16.3, "600 K": 21.6, "1000 K": 23.6}, "isochoric_specific_heat_at_298_K_J_per_g_K": 0.492, "mean_on_site_force_constant_N_per_m": {"Gd": 181, "V": 337, "P": 998, "O": 344}, "rms_displacement_along_one_axis_at_298_K_Å": {"Gd": 0.078, "V": 0.066, "P": 0.066, "O": 0.086}, "rms_displacement_along_one_axis_at_0_K_Å": {"Gd": 0.034, "V": 0.038, "P": 0.039, "O": 0.056}, "rms_displacement_by_axis_at_298_K_Å": {"Gd": {"a": 0.086, "b": 0.081, "c": 0.064}, "V": {"a": 0.068, "b": 0.069, "c": 0.062}, "P": {"a": 0.068, "b": 0.061, "c": 0.067}, "O": {"a": 0.09, "b": 0.086, "c": 0.083}}}, "structure": {"cell": {"a": 7.796, "b": 5.219, "c": 7.044, "beta": 92.73}, "sites": [["Gd", "2a", 0, 0, 0], ["V", "2b", 0, 0.9511, 0.5], ["P", "4c", 0.134, 0.4455, 0.2704], ["O", "4c", 0.0047, 0.2206, 0.2905], ["O", "4c", 0.0406, 0.7072, 0.2652], ["O", "4c", 0.2118, 0.3939, 0.0776], ["O", "4c", 0.2418, 0.9378, 0.5578]], "relaxed_in": "r²SCAN+U (U = 1 eV on V)", "starting_structure": "a calculated one from the Alexandria database"}, "ground_state": {"method": "r²SCAN+U", "program": "dft", "energy_above_hull_meV_per_atom": 32, "magnetic_order": "antiferromagnetic", "kind_of_order_is_decided_in_this_method": false}, "notes_on_the_results": {"notes": ["For the interpolation, each force constant, apart from the dipoles' part, which is summed by Ewald's method, is shared among its pair's periodic images, with weights that fall as the seventh power of their distance, and the shares are then adjusted to meet Born and Huang's conditions of rotational invariance and zero stress. That leaves the modes at the superlattice's own wavevectors as they were calculated.", "Calculated apart, the lowest mode is 45 cm⁻¹ at q = (2/5, 0, 0), where the interpolation gives 44.", "The zone's boundary is listed only where a wave doubles the cell. The softest mode there has 78% of its kinetic energy on Gd and 18% on O, and moves the atoms mostly along b. Gd moves furthest.", "The forces are those of its calculated antiferromagnetic order at 0 K.", "The dispersion's lines are in the reciprocal axes of the conventional cell, and run from Γ up to the wave that doubles the primitive cell. A point with * is interpolated, which is least sure for the lowest branches, and can make a real mode imaginary, or an imaginary one real. At ζ = 0 the longitudinal modes have their shift for that direction. On a superlattice under 10 Å across, a low mode with * can be off by half or more, as one was in our test of HfVGe. The moments make some equivalent directions unlike. Each line is only one of those, and its indices don't say which.", "The remaining notes are on the crystal's structure and ground state.", "The magnetic order is undecided, since the lowest states are too close to rank with confidence.", "The gap depends on the order: in r²SCAN+U and on the same k-points, another state, with a net moment of 5.0 μB per formula unit, has a gap that is 0.05 eV narrower."]}, "run_times": {"this_property": ["r²SCAN+U single point, 362 runs (spin-polarised): from 32 s (24 atoms, 96 k-points) to 11 min (120 atoms, 18 k-points) on 16 vCPUs, summing to 17 h.", "PBEsol+U single point, 4 runs (24 atoms, spin-polarised): from 19 s (24 k-points, light settings) to 46 s (32 k-points) on 4 vCPUs (Intel Xeon), summing to 2.1 min.", "PBEsol+U single point (24 atoms, 144 k-points, spin-polarised): 78 s on 16 vCPUs (Intel Xeon).", "PBEsol+U search for the lowest filling of the orbitals, 2 runs (24 atoms, 12 k-points, spin-polarised, light settings): 27 s to 3.4 min each on 4 vCPUs (Intel Xeon).", "PBEsol+U relaxation (24 atoms, 32 k-points, spin-polarised, 7 steps): 39 s on 16 vCPUs (Intel Xeon).", "PBEsol+U single point with band energies, 3 runs (24 atoms, 144 k-points, spin-polarised): from 62 s (bands at 15 k-points) to 1.9 min (bands at 128 k-points) on 16 vCPUs (Intel Xeon), summing to 4.4 min.", "PBEsol+U DFPT permittivity and Born charges with their ground state (24 atoms, 60 k-points, further k-points of its own for the field's response, spin-polarised): 3.2 min on 16 vCPUs (Intel Xeon).", "phonopy, phonon spectrum and thermal properties from given force constants (12 atoms): 6 s on 4 vCPUs (AMD EPYC).", "phonopy, phonon spectrum and thermal properties from given force constants (12 atoms): 33 s on 1 vCPU (Intel Xeon).", "phonopy, phonon density of states from given force constants (12 atoms): 14 s on 1 vCPU (Intel Xeon).", "phonopy, phonon dispersion from given force constants (12 atoms): 1 s on 1 vCPU (Intel Xeon).", "Together these used 272 vCPU-hours."]}}